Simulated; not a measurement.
{"formula": "LaNi2Ga4", "space_group": "Pnma", "property": "relaxed structure and formation energy", "method": {"name": "r²SCAN", "program": "dft", "known_error": "On alloys and other crystals with few anions or none in our tests, it missed measured formation enthalpies by 0.05 eV per atom and volumes by 1.5% on average. Its competing phases and elements may have used any of our builds. Put on one zero, their energies agreed within 0.13 meV per atom in nine of ten, but about one magnetic run in fifty ended in another state."}, "notes": ["A learned potential took the relaxation's first steps, and DFT finished it. No distortion of lower symmetry was looked for, except any that an order of spins or orbitals brings, so the crystal may be unstable against one.", "The hull is built from a list of measured and predicted phases of these elements, in the same method. Most of those were relaxed by a learned potential and then loosely by DFT, which in a few left the potential's cell as it was.", "In our tests the cohesive energies of 22 transition metals missed by 0.4 eV per atom on average, and a compound carries its elements' errors in proportion.", "The states at the Fermi level are averaged over about 0.1 eV.", "A label such as Ni1 counts that element's sites, in the structure's order.", "The formation energy is relative to double hcp La, ferromagnetic fcc Ni and α-Ga.", "Our list of phases has no other structure of this formula, so none was compared."], "values": {"formation_energy_eV_per_atom": -0.575, "energy_above_hull_meV_per_atom": 18, "cohesive_energy_eV_per_atom": 4.09, "band_gap_eV": 0.0, "states_at_fermi_level_per_eV_per_atom": 0.36, "unenhanced_sommerfeld_coefficient_mJ_per_K2_per_mol_of_atoms": 0.86, "density_g_per_cm3": 7.52, "volume_Å3_per_atom": 16.88, "magnetic_order": "none", "dimensions_of_bonding": 3, "is_polar": false, "nearest_neighbours_Å": {"Ni–Ga": 2.35, "La–Ga": 3.17}, "neighbours": {"La": "11 Ga at 3.17 to 3.57 Å and 4 Ni (2 at 3.19 and 2 at 3.40 Å)", "Ni1": "7 Ga at 2.35 to 2.59 Å and 2 La at 3.19 Å", "Ni2": "7 Ga at 2.42 to 2.57 Å, 2 Ni at 3.08 Å and 2 La at 3.40 Å", "Ga1": "4 Ni (1 at 2.35, 1 at 2.42 and 2 at 2.51 Å), 5 Ga (2 at 2.73, 2 at 2.76 and 1 at 2.78 Å) and 2 La at 3.38 and 3.57 Å [2 more Ga at 3.15 Å]", "Ga2": "3 Ni (1 at 2.41 and 2 at 2.45 Å), 6 Ga at 2.68 to 3.15 Å and 3 La (2 at 3.17 and 1 at 3.33 Å)", "Ga3": "4 Ni (1 at 2.44, 1 at 2.57 and 2 at 2.59 Å), 5 Ga (1 at 2.68, 2 at 2.76 and 2 at 2.84 Å) and 3 La (2 at 3.27 and 1 at 3.46 Å)", "Ga4": "3 Ni (2 at 2.43 and 1 at 2.56 Å), 4 Ga (2 at 2.73, 1 at 2.78 and 1 at 2.81 Å) and 3 La (1 at 3.17 and 2 at 3.18 Å)"}, "lowest_mixture_of_other_formulas": [{"formula": "LaNiGa3", "space_group": "I4mm", "share_of_atoms": 0.476, "formation_energy_eV_per_atom": -0.665, "structure_is_from": "OQMD"}, {"formula": "LaNi2Ga3", "space_group": "Cmcm", "share_of_atoms": 0.286, "formation_energy_eV_per_atom": -0.612, "structure_is_by_analogy": true}, {"formula": "Ni2Ga3", "space_group": "P-3m1", "share_of_atoms": 0.238, "formation_energy_eV_per_atom": -0.426, "structure_is_from": "the Materials Project"}], "energy_above_that_mixture_meV_per_atom": 18}, "structure": {"cell": {"a": 16.839, "b": 4.061, "c": 6.913}, "sites": [["La", "4c", 0.119, 0.25, 0.0194], ["Ni", "4c", 0.2352, 0.25, 0.5511], ["Ni", "4c", 0.4654, 0.25, 0.8556], ["Ga", "4c", 0.097, 0.25, 0.5057], ["Ga", "4c", 0.2956, 0.25, 0.2354], ["Ga", "4c", 0.3125, 0.25, 0.8497], ["Ga", "4c", 0.4625, 0.25, 0.2264]], "relaxed_in": "r²SCAN", "before_relaxation": {"source": "a calculated one from the Alexandria database", "space_group": "Pnma", "cell": {"a": 17.014, "b": 4.121, "c": 6.909}, "sites": [["La", "4c", 0.1204, 0.25, 0.0191], ["Ni", "4c", 0.2341, 0.25, 0.5477], ["Ni", "4c", 0.4642, 0.25, 0.8461], ["Ga", "4c", 0.0954, 0.25, 0.5062], ["Ga", "4c", 0.2974, 0.25, 0.2339], ["Ga", "4c", 0.3129, 0.25, 0.8454], ["Ga", "4c", 0.463, 0.25, 0.2331]]}}, "notes_on_the_results": {"notes": ["No lower state came from starting with parallel or opposed spins."]}, "run_times": {"relaxation_and_ground_state": ["The learned potential PET-OMat, first guess at the structure, which DFT may not use (28 atoms): 8 s on 4 vCPUs (AMD EPYC).", "r²SCAN single point (28 atoms, 24 k-points, spin-polarised): 49 s on 4 vCPUs (Intel Xeon).", "r²SCAN single point, 12 runs: from 14 s (28 atoms, 80 k-points, light settings) to 94 s (56 atoms, 48 k-points, spin-polarised, light settings) on 16 vCPUs, summing to 7.5 min.", "r²SCAN relaxation, 2 runs (28 atoms): 39 s (100 k-points, 6 steps) and 86 s (180 k-points, 5 steps) on 16 vCPUs (Intel Xeon).", "r²SCAN single point with band energies (28 atoms, 100 k-points, bands at 126 k-points): 45 s on 16 vCPUs (Intel Xeon).", "Together these used 2.8 vCPU-hours."]}}